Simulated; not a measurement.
{"formula": "Y3RhIr2In3", "space_group": "P-62m", "property": "Bader charges", "method": {"name": "r²SCAN, with Bader's analysis of the density", "program": "our DFT code", "known_error": "In our tests on over 100 crystals, our DFT code's and VASP's mean charges of an element differed by 0.01 e in the median, and by about 0.3 e at most, in perchlorates, where our DFT code's match a calculation with all the electrons."}, "notes": ["A Bader charge is not an oxidation state: in a salt it's usually smaller, and in an alloy it also counts how the atoms share the space.", "Our own script averages the atoms' charges, and gives any maximum of the density on a bond between two like atoms of a non-metal or metalloid to those atoms.", "Electrons between the atoms, as in an electride, count as an atom's unless the density has a maximum there.", "The values leave out spin–orbit coupling."], "structure": {"cell": {"a": 7.492, "c": 3.913}, "sites": [["Y", "3f", 0.4094, 0, 0], ["Rh", "1a", 0, 0, 0], ["Ir", "2d", "1/3", "2/3", 0.5], ["In", "3g", 0.7457, 0, 0.5]], "relaxed_in": "r²SCAN", "starting_structure": "a calculated one from the Open Quantum Materials Database"}, "values": {"mean_charges_e": {"Y": 1.7, "Rh": -1.36, "Ir": -1.94, "In": 0.04}, "mean_basin_volumes_Å3": {"Y": 15.2, "Rh": 22.9, "Ir": 29.1, "In": 21.2}}, "ground_state": {"method": "r²SCAN", "program": "our DFT code", "energy_above_hull_meV_per_atom": 0, "magnetic_order": "none"}, "run_times": {"this_property": ["Our DFT code, r²SCAN single point with Bader charges (9 atoms, 637 k-points): 32 s on 4 vCPUs (AMD EPYC)."]}}